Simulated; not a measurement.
{"formula": "AgZn2GaS4", "space_group": "I-42m", "property": "Seebeck coefficient against doping and temperature", "of": {"carriers": "electrons"}, "method": {"name": "Boltzmann equation at a constant relaxation time, on HSE06's bands with spin–orbit coupling, as our own script fitted them to its levels and r²SCAN's", "program": "Our DFT code and BoltzTraP2 26.3.1"}, "notes": ["BoltzTraP2 interpolated the bands from 180 k-points that symmetry leaves distinct, and misses further points near the edges by about 1 meV.", "Each mass is that of one parabolic band with as many electrons and the same conductivity or Seebeck coefficient.", "The values without an axis are for grains of all orientations side by side.", "While one sign of carrier conducts, the coefficient depends on how the relaxation time changes with energy, and not on its length. The second set of values has scattering in proportion to the density of states, which in doped crystals missed measurements by more, nearly always falling short, and sometimes had the wrong sign.", "The highest power factor is sought among the dopings of 10¹⁷ to 10²¹ per cm³ that give the coefficient the carriers' own sign, and leave the Fermi level within 0.5 eV of the gap.", "Doping only moves the Fermi level in the static crystal's bands, which is crude at 10²¹ per cm³. Phonon drag and polarons are left out, and whether the crystal can be so doped or so heated isn't calculated.", "The remaining notes are on the crystal's structure and ground state.", "r²SCAN puts Cu's and Ag's filled d levels too high, so such a compound's gap is typically 0.6 to 1.1 eV too narrow, and can close."], "caution": "Some of these results are doubtful; see the notes after them.", "structure": {"cell": {"a": 5.553, "c": 10.637}, "sites": [["Ag", "2a", 0, 0, 0], ["Zn", "4d", 0, 0.5, 0.25], ["Ga", "2b", 0, 0, 0.5], ["S", "8i", 0.2313, 0.2313, 0.3702]], "relaxed_in": "r²SCAN", "starting_structure": "a calculated one, made by putting other elements into a structure from the Materials Project or the Crystallography Open Database and relaxing it with the learned potential PET-OMat"}, "values": {"net_doping_per_cm3": [1e+18, 1e+19, 1e+20, 1e+21], "seebeck_coefficient_microvolt_per_K": {"300 K": [-288, -116, -30, null], "600 K": [-378, -190, -60, null], "900 K": [-432, -240, -88, null]}, "seebeck_coefficient_with_scattering_by_density_of_states_microvolt_per_K": {"300 K": [-238, -80, -13, null], "600 K": [-325, -143, -27, null], "900 K": [-377, -187, -44, null]}, "seebeck_coefficient_by_axis_microvolt_per_K": {"a": {"300 K": [-288, -116, -30, null], "600 K": [-378, -190, -60, null], "900 K": [-432, -240, -88, null]}, "c": {"300 K": [-288, -116, -30, null], "600 K": [-378, -190, -60, null], "900 K": [-432, -240, -88, null]}}, "conductivity_over_relaxation_time_1e18_per_ohm_m_s": {"300 K": [0.14, 1.3, 11, null], "600 K": [0.13, 1.3, 11, null], "900 K": [0.12, 1.2, 10, null]}, "conductivity_over_relaxation_time_by_axis_1e18_per_ohm_m_s": {"a": {"300 K": [0.14, 1.3, 11, null], "600 K": [0.13, 1.3, 10, null], "900 K": [0.12, 1.2, 10, null]}, "c": {"300 K": [0.14, 1.3, 11, null], "600 K": [0.13, 1.3, 11, null], "900 K": [0.12, 1.2, 10, null]}}, "fermi_level_above_the_conduction_band_bottom_eV": {"300 K": [-0.02, 0.08, 0.35, null], "600 K": [-0.09, 0.05, 0.34, null], "900 K": [-0.19, 0.0, 0.32, null]}, "conductivity_mass_in_electron_masses": {"300 K": [0.21, 0.21, 0.26, null], "600 K": [0.22, 0.22, 0.27, null], "900 K": [0.23, 0.23, 0.27, null]}, "seebeck_mass_in_electron_masses": {"300 K": [0.2, 0.2, 0.22, null], "600 K": [0.2, 0.2, 0.22, null], "900 K": [0.21, 0.21, 0.22, null]}, "highest_power_factor_over_relaxation_time_1e10_W_per_m_K2_s": {"300 K": 1.8, "600 K": 4.9, "900 K": 8.8}, "doping_at_that_power_factor_per_cm3": {"300 K": 8e+18, "600 K": 2e+19, "900 K": 4e+19}, "seebeck_coefficient_at_that_power_factor_microvolt_per_K": {"300 K": -133, "600 K": -134, "900 K": -137}, "gap_of_these_bands_eV": 2.72}, "ground_state": {"method": "r²SCAN", "program": "our DFT code", "energy_above_hull_meV_per_atom": 10, "magnetic_order": "none"}, "repeats": [{"of": "Boltzmann transport at a constant relaxation time", "report": ["Where the record gives no value, any figure that this repeat has for it isn't a value either.", "VASP repeated HSE06, without spin–orbit coupling and on a coarser k-mesh, at 44 of the fit's k-points, chiefly those near the carriers' band edges. Its levels near the edges there differ from our DFT code's by up to 6 meV, and the fit was made again with those differences added. What the finer mesh and the coupling do to the bands is still our DFT code's, and is unchecked. The interpolation, the sums and what is assumed of the scattering are the same for both codes.", "The bands then have a gap of 2.71 eV.", "At the same dopings, the Seebeck coefficients in μV/K are −288, −116, −30 and none at 300 K; −378, −190, −60 and none at 600 K; −432, −240, −88 and none at 900 K.", "The doped conductivities over the relaxation time, in 10¹⁸/(Ω m s), are 0.14, 1.3, 11 and none at 300 K; 0.13, 1.3, 11 and none at 600 K; 0.12, 1.2, 10 and none at 900 K."], "run_times": {"this_calculation": ["Our DFT code, HSE06 single point with band energies, 8 runs (8 atoms, 16 k-points): from 11 s (bands at 6 k-points) to 18 s (bands at 5 k-points) on 16 vCPUs (AMD EPYC), summing to 1.9 min.", "BoltzTraP2, band interpolation and Boltzmann transport (8 atoms, 10 bands, 180 irreducible k-points): 10 s on 4 vCPUs (AMD EPYC).", "BoltzTraP2, band interpolation and search for valleys (8 atoms, 10 bands, 180 irreducible k-points): 10 s on 4 vCPUs (AMD EPYC)."]}}], "notes_on_the_results": {"notes": ["The bands are r²SCAN's, corrected by a fit to HSE06's own levels at 47 k-points. Near the edges the fit misses a point that is left out of it by about 2 meV, on average.", "The bands have a gap of 2.72 eV, against a gap of 2.03 eV in r²SCAN with spin–orbit coupling.", "Within 0.3 eV of their bottom, the conduction bands have minima at Γ (one valley).", "A null Seebeck coefficient at one doping is where the Fermi level would lie over 0.5 eV beyond the gap, which wasn't calculated."], "on_the_method": {"known_error": "In our only tests with gaps over 1 eV in r²SCAN, on three oxides and TiCoSb, whose gaps reach 2.2 eV, it fell short of all 14 measured coefficients, typically by a third."}}, "run_times": {"this_property": ["Our DFT code, r²SCAN+SOC single point with band energies, 3 runs (8 atoms, 75 k-points): from 13 s (bands at 30 k-points) to 17 s (bands at 84 k-points) on 16 vCPUs (AMD EPYC), summing to 45 s.", "Our DFT code, r²SCAN+SOC single point with band energies, 2 runs (8 atoms, 75 k-points): 14 s (bands at 7 k-points) and 14 s (bands at 8 k-points) on 4 vCPUs (AMD EPYC).", "Our DFT code, HSE06+SOC single point with band energies, 2 runs (8 atoms, 32 k-points, light settings): 1.8 min (bands at 17 k-points) and 2.0 min (bands at 22 k-points) on 16 vCPUs (AMD EPYC).", "BoltzTraP2, band interpolation and Boltzmann transport (8 atoms, 10 bands, 180 irreducible k-points): 12 s on 4 vCPUs (AMD EPYC).", "BoltzTraP2, band interpolation and search for valleys (8 atoms, 10 bands, 180 irreducible k-points): 11 s on 4 vCPUs (AMD EPYC)."]}}